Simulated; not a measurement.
{"property": "how strain changes a point defect's energies", "host": "bcc Mo", "formula": "Mo", "defect": "Li on a site of Mo", "symbol": "Li_Mo", "method": "Plane-wave PAW DFT, in a supercell of 128 sites with 6×6×6 k-points, Methfessel–Paxton smearing of 0.2 eV and the defect's own symmetry, at 0 K and without vibrations, dispersion or spin–orbit coupling. It started on that site and was rattled and relaxed, and no other site was searched. PBEsol relaxed the atoms to 0.005 eV/Å without strain, and to 0.01 at each strain of the series. r²SCAN and RPBE each moved the atoms again, without strain. Each method has its own lattice and elastic constants, and its cutoff's middle is 390 eV in PBEsol, 450 eV in r²SCAN and 390 eV in RPBE. Each relaxed cell was searched for lower electronic states of that symmetry. A strained one starts from the unstrained structure and magnetic order, so another form may come lower under strain. Dipoles come from the stress less the perfect supercell's, averaged over the defect's own symmetry.", "known_error": "On about 4×4×4 k-points the main method (PBEsol, or RPBE in Fe, Co and Ni) missed 63 measured volumes of solutes and vacancies in elemental metals by just over 25% of their mean size on average, with every clear sign right, which narrowly fails a mark that was set beforehand. It was worst in iron and for both vacancies that were checked, whose contractions came out about twice the measured ones. No compound was checked. The series' departures from straight lines depend on the k-mesh, and are unsure.", "definitions": "Strain and stress are positive in tension. The conventional cell's a lies along x and its b in the plane of x and y, and tensors are listed as xx, yy, zz, yz, xz and xy. The elastic dipole is minus the formation energy's slope in the strain, with the atoms' chemical potentials fixed. The relaxation volume is that energy's slope in the pressure, where 1 Å³ is 6.24 meV/GPa. It's the crystal's change of volume at a fixed number of sites. An atom's listed neighbours are only its nearest, and may leave out bonds that are over about a tenth longer. Under biaxial strain the crystal is a film on the named plane with a free face, and under uniaxial stress a bar along the named direction with free sides, both by linear elasticity.", "notes": [], "host_crystal": {"space_group": "Im-3m", "a_b_c_Å": {"PBEsol": [3.13, 3.13, 3.13], "r²SCAN": [3.151, 3.151, 3.151], "RPBE": [3.175, 3.175, 3.175]}, "volume_per_atom_Å3": {"PBEsol": 15.33, "r²SCAN": 15.64, "RPBE": 16.0}, "bulk_modulus_GPa": {"PBEsol": 280, "r²SCAN": 272, "RPBE": 249}, "elastic_constants_in_PBEsol_GPa": {"C11": 498, "C12": 171, "C44": 106}}, "structure_in_PBEsol": {"point_group_within_0.04_Å": "m-3m", "in_words": "One Li has 8 Mo at 2.73 Å, and lies on a site of Mo, which in the perfect crystal has 8 neighbours at a mean 2.71 Å.", "nearest_atoms_Å": ["Li 0.00 0.00 0.00", "Mo 1.57 1.57 -1.57", "Mo -1.57 -1.57 1.57", "Mo -1.57 -1.57 -1.57", "Mo -1.57 1.57 -1.57", "Mo 1.57 1.57 1.57", "Mo 1.57 -1.57 -1.57", "Mo 1.57 -1.57 1.57", "Mo -1.57 1.57 1.57"]}, "Bader_charges_and_volumes_in_PBEsol": "Li +0.81 e and 3.0 Å³", "elastic_dipole_eV": {"PBEsol": [-5.0, -5.0, -5.0, 0.0, 0.0, 0.0], "r²SCAN": [-4.9, -4.9, -4.9, 0.0, 0.0, 0.0], "RPBE": [-4.1, -4.1, -4.1, 0.0, 0.0, 0.0]}, "relaxation_volume_Å3": {"PBEsol": -2.9, "r²SCAN": -2.9, "RPBE": -2.7}, "slopes_of_the_formation_energy": {"meV_per_%_of_biaxial_strain": {"(1 1 0)": {"PBEsol": 55, "r²SCAN": 55, "RPBE": 46}}, "meV_per_%_of_strain_under_uniaxial_stress": {"[1 0 0]": {"PBEsol": 24, "r²SCAN": 25, "RPBE": 21}}}, "agreement_of_the_methods": "Each of the defect's volumes and slopes has 3 methods. Of the 3 that aren't close to zero, they agree on every sign, and their range is a median 16% of the largest size.", "series_in_PBEsol": {"hydrostatic_pressure": {"volume_change_%": [-1.5, 0.0, 1.5], "pressure_GPa": [4.34, 0.0, -4.06], "defect": {"change_in_formation_energy_meV": [-82, 0, 68], "mean_distance_from_Li_to_its_8_nearest_Mo_Å": [2.71, 2.727, 2.744]}}, "biaxial_strain_on_(1 1 0)": {"strain_%": [-2.0, -1.0, 0.0, 1.0, 2.0], "stress_GPa": [-10.17, -4.84, 0.0, 4.36, 8.28], "volume_change_per_unit_strain": 1.09, "defect": {"change_in_formation_energy_meV": [-147, -63, 0, 47, 76], "mean_distance_from_Li_to_its_8_nearest_Mo_Å": [2.701, 2.714, 2.727, 2.74, 2.752]}}, "uniaxial_stress_along_[1 0 0]": {"strain_%": [-1.0, 0.0, 1.0], "stress_GPa": [-4.2, 0.0, 4.0], "volume_change_per_unit_strain": 0.49, "defect": {"change_in_formation_energy_meV": [-30, 0, 19], "mean_distance_from_Li_to_its_8_nearest_Mo_Å": [2.721, 2.727, 2.733]}}}, "run_times": ["PBEsol relaxation, in the DFT code (128 atoms): 90 s on 32 vCPUs (AMD EPYC).", "PBEsol relaxation and search for lower states of the perfect supercell, in the DFT code (128 atoms): 113 s on 32 vCPUs (AMD EPYC).", "PBEsol relaxation and search for lower states, in the DFT code (128 atoms): 839 s on 32 vCPUs (AMD EPYC).", "PBEsol relaxations and searches for lower states under strain of the perfect supercell, in the DFT code, 3 runs (128 atoms): 189 to 1,262 s each on 32 vCPUs (AMD EPYC).", "PBEsol relaxations and searches for lower states under strain, in the DFT code, 3 runs (128 atoms): 1,217 to 3,567 s each on 32 vCPUs (AMD EPYC).", "r²SCAN relaxation and search for lower states of the perfect supercell, in the DFT code (128 atoms): 97 s on 32 vCPUs (AMD EPYC).", "r²SCAN relaxation and search for lower states, in the DFT code (128 atoms): 536 s on 32 vCPUs (AMD EPYC).", "RPBE relaxation and search for lower states of the perfect supercell, in the DFT code (128 atoms): 63 s on 32 vCPUs (AMD EPYC).", "RPBE relaxation and search for lower states, in the DFT code (128 atoms): 402 s on 32 vCPUs (AMD EPYC)."]}